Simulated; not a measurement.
{"formula": "Tl2BeSnTe4", "space_group": "I-42m", "property": "spin–orbit splittings at the band edges", "method": {"name": "r²SCAN with spin–orbit coupling", "program": "dft", "known_error": "In our tests on 11 semiconductors with no atom heavier than tellurium, r²SCAN's split-off energies were typically 5% under the measured ones (in Carrier and Wei, arXiv:cond-mat/0403409), while its gaps are usually too narrow, and its spin splittings have had only one test against measurement (Sakano et al., arXiv:1205.3005)."}, "notes": ["The bands, and so the gap, were made self-consistent with spin–orbit coupling, with no atom moved.", "Coordinates of k are in the reciprocal axes of the conventional cell.", "The remaining notes are on the crystal's structure and ground state.", "Without spin–orbit coupling, a narrow gap in r²SCAN+rVV10 of a compound of Sb, Te, Hg or Tl can be too wide as well as too narrow.", "With spin–orbit coupling a gap in r²SCAN+rVV10 is usually too narrow, so it needn't be nearer the real one than the gap without."], "values": {"r²SCAN_gap_without_the_coupling_eV": 0.79, "r²SCAN_gap_with_the_coupling_eV": 0.6, "valence_top_at": "zone-boundary point k = (1, 0, 0)", "conduction_bottom_at": "near k = (0.76, 0.24, 0)", "valence_spin_splitting_meV": 0, "valence_spin_splitting_coefficient_α_eV_Å": "under 0.05", "conduction_spin_splitting_meV": 230}, "structure": {"cell": {"a": 8.495, "c": 6.807}, "sites": [["Tl", "4c", 0, 0.5, 0], ["Be", "2a", 0, 0, 0], ["Sn", "2b", 0, 0, 0.5], ["Te", "8i", 0.1677, 0.1677, 0.222]], "relaxed_in": "r²SCAN+rVV10", "starting_structure": "a calculated one, made by putting other elements into a structure from the Materials Project or the Crystallography Open Database and relaxing it with the learned potential PET-OMat"}, "ground_state": {"method": "r²SCAN+rVV10", "program": "dft", "energy_above_hull_meV_per_atom": 28, "magnetic_order": "none"}, "notes_on_the_results": {"notes": ["Without the coupling, neither edge is a threefold level that lies clear of the other bands, so no split-off energy is given.", "Spins at the valence edge: the band's two branches lie within 1 meV of each other. Near the zone-boundary point k = (1, 0, 0) they have no splitting that is linear in k, or one with a coefficient under 0.05 eV Å. The fit gives about 0.010, which is too small to be resolved here.", "Spins at the conduction edge: the band's two branches lie 233 meV apart. The edge is a valley away from the k-points at which time reversal makes them meet, so it has no linear coefficient. Of such points the band comes nearest to the edge at the zone-boundary point k = (1, 0, 0), 41 meV higher, near which its branches part by 2αk, with α of 0.31 eV Å across [0 0 1] and next to nothing along it."]}, "run_times": {"this_property": ["r²SCAN single point, 2 runs (8 atoms): 11 s (45 k-points) and 34 s (192 k-points) on 4 vCPUs.", "r²SCAN single point with band energies, 4 runs (8 atoms, 96 k-points): from 8 s (bands at 10 k-points) to 63 s (bands at 59 k-points) on 4 vCPUs (AMD EPYC), summing to 92 s.", "r²SCAN+SOC single point with band energies (8 atoms, 4×4×4 k-mesh, with a search for the band edges over many further k-points): 12 s on 16 vCPUs (AMD EPYC).", "Together these used 12 vCPU-minutes."]}}